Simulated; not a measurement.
{"formula": "Pt2Si", "space_group": "I4/mmm", "property": "dilute substitutional solute", "of": {"solute": "Sb"}, "method": {"name": "r²SCAN supercell, relaxed in a fixed cell and corrected for its strain", "program": "our DFT code", "known_error": "In pure non-magnetic metals, plain r²SCAN missed 22 measured heats of solution by 0.13 eV on average and up to 0.5, 32 changes of volume by 0.6 Å³ and up to 3.8, with transition metals' the worst, and 18 bindings with a vacancy by 0.07 eV and up to 0.2, and all three heats at saturation were 0.3 to 0.7 eV too high; no compound was checked."}, "notes": ["One atom of Sb took the place of one of Si or Pt in a supercell of 48 atoms that repeats every 9.9 Å, and the atoms were relaxed in the fixed cell. Each of two unlike sites was calculated.", "No site between the atoms was calculated. Each relaxation kept its starting symmetry, so a lower form with less would have been missed. Zero-point motion and the entropy of vibrations are left out.", "The values leave out spin–orbit coupling."], "caution": "Some of these results are doubtful; see the notes after them.", "structure": {"cell": {"a": 3.945, "c": 5.952}, "sites": [["Pt", "4d", 0, 0.5, 0.25], ["Si", "2a", 0, 0, 0]], "relaxed_in": "r²SCAN", "starting_structure": "a measured one from the Crystallography Open Database"}, "values": {"replaces": "Si", "heat_of_solution_from_its_element_eV": 0.21, "chemical_potential_of_the_replaced_atom_for_that_heat_from_its_element_eV": -1.88, "heat_of_solution_at_saturation_eV": 0.9, "change_of_volume_Å3_per_solute_atom": 11.9}, "ground_state": {"method": "r²SCAN", "program": "our DFT code", "energy_above_hull_meV_per_atom": 0, "magnetic_order": "none"}, "repeats": [{"of": "a solute", "report": ["Sb as a solute, by VASP in r²SCAN, with the atoms where our DFT code left them, and our DFT code's values in brackets: its heat of solution is 0.21 eV (0.21), its heat at saturation is 0.90 eV (0.90) and it changes the volume by 11.8 Å³ (11.9).", "Only the sites that gave those values were repeated. The repeat keeps the first calculation's atoms and supercell, so it doesn't show whether a lower form was missed, or test the supercell's size. It takes the first calculation's corrections for finer k-points and for the cell's swelling, its bulk modulus, and its chemical potentials as counted from the elements."], "run_times": {"this_calculation": ["Our DFT code, r²SCAN single point (3 atoms, 432 k-points): 3 s on 4 vCPUs (Intel Xeon 6975P-C)."]}}], "notes_on_the_results": {"notes": ["Its heat of solution on Si is 0.21 eV, counted from rhombohedral Sb (space group R-3m). That is for the growth of the host that favours the solute most, with a chemical potential, counted from the element at 0 K, of −1.88 eV for Si, in equilibrium with solid Pt₅Si₂ from our own calculations. It would be 2.81 eV on Pt, in the growth that favours each. So those differences aren't site preferences. In a growth in which the host is poorest in Si, the Sb prefers the site of Si to that of Pt by 3.30 eV. In a growth in which the host is poorest in Pt, the Sb prefers the site of Si to that of Pt by 1.18 eV. At saturation the heat on Si is 0.90 eV, with chemical potentials, counted from the elements at 0 K, of −0.69 eV for Sb and −1.88 eV for Si, in equilibrium with solid Pt₅Si₂ from our own calculations and solid PtSb₂ from the Materials Project. That heat depends on how stable solid Pt₅Si₂ really is, for which only a predicted structure was used. The higher that is, the less dissolves.", "Relaxing moves the nearest atoms: 8 Pt by 0.16 Å outwards on average. By the cell's stress and the host's bulk modulus, each atom of Sb would swell the crystal by 11.9 Å³, or 77% of a mean atom's volume. For the fixed cell's strain, 0.09 eV has been taken off its energy there. For so large a misfit, larger cells changed the heats by up to 0.2 eV in our tests. No moment was put on the solute."]}, "run_times": {"this_property": ["Our DFT code, r²SCAN single point, 7 runs: from 9 s (3 atoms, 3,072 k-points) to 80 s (48 atoms, 192 k-points) on 16 vCPUs (AMD EPYC), summing to 4.2 min.", "Our DFT code, r²SCAN relaxation in a fixed cell, 4 runs (48 atoms, 3×3×3 k-mesh): from 19 s (6 steps) to 30 s (5 steps) on 16 vCPUs (AMD EPYC), summing to 1.7 min.", "Its runs, timed or not, include those on the perfect crystal, but not any shared ones behind its elements' energies and its competing phases."]}}